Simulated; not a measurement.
{"formula": "Ca6GeSi2", "space_group": "Immm", "property": "relaxed structure and formation energy", "method": {"name": "r²SCAN", "program": "dft", "known_error": "On alloys and other crystals with few anions or none in our tests, it missed measured formation enthalpies by 0.05 eV per atom and volumes by 1.5% on average. Its competing phases and elements may have used any of our builds. Put on one zero, their energies agreed within 0.13 meV per atom in nine of ten, but about one magnetic run in fifty ended in another state."}, "notes": ["The hull is built from a list of measured and predicted phases of these elements, in the same method. Most of those were relaxed by a learned potential and then loosely by DFT, which in a few left the potential's cell as it was.", "The states at the Fermi level are averaged over about 0.1 eV.", "A label such as Ca1 counts that element's sites, in the structure's order.", "The formation energy is relative to fcc Ca, diamond Ge and diamond Si.", "Our list of phases has no other structure of this formula, so none was compared."], "caution": "Some of these results are doubtful; see the notes after them.", "values": {"formation_energy_eV_per_atom": -0.488, "energy_above_hull_meV_per_atom": 117, "cohesive_energy_eV_per_atom": 3.34, "band_gap_eV": 0.0, "states_at_fermi_level_per_eV_per_atom": 0.16, "unenhanced_sommerfeld_coefficient_mJ_per_K2_per_mol_of_atoms": 0.37, "density_g_per_cm3": 2.4, "volume_Å3_per_atom": 28.34, "magnetic_order": "ferromagnetic", "kind_of_order_is_decided_in_this_method": false, "net_moment_μB_per_formula_unit": 1.85, "dimensions_of_bonding": 3, "is_polar": false, "nearest_neighbours_Å": {"Si–Si": 2.42, "Ca–Si": 2.97, "Ca–Ge": 3.16}, "neighbours": {"Ca1": "2 Si at 2.98 and 3.37 Å, 2 Ge at 3.26 and 3.33 Å and 8 Ca at 3.63 to 3.71 Å", "Ca2": "3 Si (1 at 2.97 and 2 at 3.01 Å), 1 Ge at 3.48 Å and 10 Ca at 3.55 to 3.97 Å", "Ca3": "3 Si (2 at 3.07 and 1 at 3.09 Å), 1 Ge at 3.16 Å and 9 Ca at 3.52 to 3.97 Å [1 more Ge at 3.89 Å]", "Ge1": "8 Ca (4 at 3.16 and 4 at 3.26 Å)", "Ge2": "8 Ca (4 at 3.33 and 4 at 3.48 Å) [4 more Ca at 3.89 Å]", "Si1": "8 Ca (2 at 2.98, 4 at 3.01 and 2 at 3.09 Å)", "Si2": "1 Si at 2.42 Å and 8 Ca (2 at 2.97, 4 at 3.07 and 2 at 3.37 Å)"}, "shortest_distances_of_other_pairs_Å": {"Ge–Si": 3.38}, "lowest_mixture_of_other_formulas": [{"formula": "Ca4GeSi", "space_group": "R-3m", "share_of_atoms": 0.667, "formation_energy_eV_per_atom": -0.635, "structure_is_by_analogy": true}, {"formula": "Ca2Si", "space_group": "Pnma", "share_of_atoms": 0.333, "formation_energy_eV_per_atom": -0.544, "structure_is_from": "the Materials Project"}], "energy_above_that_mixture_meV_per_atom": 117}, "structure": {"cell": {"a": 9.668, "b": 9.931, "c": 10.626}, "sites": [["Ca", "8l", 0, 0.196, 0.2461], ["Ca", "8m", 0.3097, 0, 0.3332], ["Ca", "8n", 0.2721, 0.1772, 0], ["Ge", "2a", 0, 0, 0], ["Ge", "2c", 0.5, 0.5, 0], ["Si", "4g", 0, 0.3399, 0], ["Si", "4j", 0.5, 0, 0.1138]], "relaxed_in": "r²SCAN", "before_relaxation": {"source": "a calculated one from the Alexandria database", "space_group": "Immm", "cell": {"a": 9.729, "b": 9.878, "c": 10.662}, "sites": [["Ca", "8l", 0, 0.1966, 0.2463], ["Ca", "8m", 0.308, 0, 0.3308], ["Ca", "8n", 0.2723, 0.1795, 0], ["Ge", "2a", 0, 0, 0], ["Ge", "2c", 0.5, 0.5, 0], ["Si", "4g", 0, 0.3429, 0], ["Si", "4j", 0.5, 0, 0.1133]]}}, "notes_on_the_results": {"notes": ["DFT reaches this structure both by itself and after a learned potential has taken the relaxation's first steps. No distortion of lower symmetry was looked for, except any that an order of spins or orbitals brings, so the crystal may be unstable against one.", "The magnetic order is undecided, since a rougher run with opposed spins, which are slight within the atomic spheres, ended near or below parallel spins and wasn't followed up. DFT often gives a metal weak moments that the real one lacks, so this one's may not be real.", "Its electrons could fill whole bands, but these overlap the next by at least 0.83 eV."]}, "run_times": {"relaxation_and_ground_state": ["The learned potential PET-MAD, first guess at the structure, which DFT may not use (18 atoms): 13 s on 4 vCPUs (AMD EPYC).", "r²SCAN single point, 3 runs (18 atoms): from 33 s (72 k-points, light settings) to 39 s (3×3×3 k-mesh, spin-polarised) on 4 vCPUs (Intel Xeon), summing to 1.8 min.", "r²SCAN single point, 11 runs (18 atoms): from 6 s (72 k-points, spin-polarised, light settings) to 36 s (192 k-points, spin-polarised) on 16 vCPUs, summing to 3.5 min.", "r²SCAN relaxation, 4 runs (18 atoms): from 17 s (3×3×3 k-mesh, spin-polarised, 5 steps) to 79 s (96 k-points, spin-polarised, 11 steps) on 16 vCPUs (Intel Xeon), summing to 3.0 min.", "r²SCAN single point with band energies (18 atoms, 192 k-points, bands at 107 k-points, spin-polarised): 65 s on 16 vCPUs (Intel Xeon).", "Together these used 2.2 vCPU-hours."]}}